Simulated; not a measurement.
{"formula": "In15Sn4Bi", "space_group": "P4/mmm", "property": "Bader charges", "method": {"name": "r²SCAN, with Bader's analysis of the density", "program": "our DFT code", "known_error": "In our tests on over 100 crystals, our DFT code's and VASP's mean charges of an element differed by 0.01 e in the median, and by about 0.3 e at most, in perchlorates, where our DFT code's match a calculation with all the electrons."}, "notes": ["Sites are numbered by element in the order of the structure's list, and are given only where an element's atoms differ by 0.05 e or more.", "A Bader charge is not an oxidation state: in a salt it's usually smaller, and in an alloy it also counts how the atoms share the space.", "Our own script averages the atoms' charges, and gives any maximum of the density on a bond between two like atoms of a non-metal or metalloid to those atoms.", "Electrons between the atoms, as in an electride, count as an atom's unless the density has a maximum there.", "The values leave out spin–orbit coupling.", "The remaining notes are on the crystal's structure and ground state.", "r²SCAN puts grey tin, the reference for Sn, about 0.1 eV per atom too far below white tin, the metal (against the real difference in Mehl et al., arXiv:2010.07168). So a metal's formation energy can be about 0.1 eV too high for each Sn atom, as our fit to measured intermetallics also finds, with a wide scatter. That changes its energy above the hull only where elemental Sn is a competing phase."], "structure": {"cell": {"a": 4.977, "c": 21.74}, "sites": [["In", "1a", 0, 0, 0], ["In", "2e", 0, 0.5, 0.5], ["In", "2g", 0, 0, 0.2022], ["In", "2g", 0, 0, 0.4006], ["In", "4i", 0, 0.5, 0.1039], ["In", "4i", 0, 0.5, 0.3021], ["Sn", "2h", 0.5, 0.5, 0.2043], ["Sn", "2h", 0.5, 0.5, 0.4012], ["Bi", "1c", 0.5, 0.5, 0]], "relaxed_in": "r²SCAN", "starting_structure": "a calculated one from the Alexandria database"}, "values": {"mean_charges_e": {"In": 0.06, "Sn": -0.16, "Bi": -0.28}, "charges_of_unlike_sites_e": {"In1": 0.07, "In2": 0.06, "In3": 0.03, "In4": 0.03, "In5": 0.09, "In6": 0.06}, "mean_basin_volumes_Å3": {"In": 26.0, "Sn": 28.9, "Bi": 32.4}}, "ground_state": {"method": "r²SCAN", "program": "our DFT code", "energy_above_hull_meV_per_atom": 79, "magnetic_order": "none"}, "run_times": {"this_property": ["Our DFT code, r²SCAN single point with Bader charges (20 atoms, 392 k-points): 48 s on 16 vCPUs (Intel Xeon)."]}}